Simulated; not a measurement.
{"formula": "RhIr2Pt", "space_group": "R3m", "property": "optical response and colour of a metal", "method": {"name": "r²SCAN", "program": "dft", "known_error": "In our tests on 21 metals, its reflectance near 633 nm missed the measured one by 4 percentage points in the median, but by 19 to 28 in copper, TiN and AuAl₂, and in an earlier test by 38 in VN."}, "notes": ["The spectrum is that of independent particles, without local fields or spin–orbit coupling. The free electrons' damping isn't calculated, but taken as 0.1 eV. The transitions between bands are smeared by 0.1 eV, and their lifetimes, which would smooth peaks and dips, are left out.", "A reflectance is a flat surface's at normal incidence, and the colour is that of its mirror reflection in daylight. They and ε are means over polarisations. The film is free-standing and has that mean ε, and the sunlight is AM1.5G. The sphere is far smaller than the wavelength, and a value for a range is a mean over photon energy.", "The lowest plasmon is taken as the first energy at which ε₁ rises through zero with an ε₂ under 2, or under 5 if that zero is sharp."], "structure": {"cell": {"a": 2.727, "c": 26.754}, "sites": [["Rh", "3a", 0, 0, 0], ["Ir", "3a", 0, 0, 0.2522], ["Ir", "3a", 0, 0, 0.5044], ["Pt", "3a", 0, 0, 0.7519]], "relaxed_in": "r²SCAN", "starting_structure": "a calculated one from the Alexandria database"}, "values": {"unscreened_plasma_energy_of_free_electrons_eV": 8.16, "least_unscreened_plasma_energy_over_polarisations_eV": 7.2, "polarisation_of_plasmon_and_onset": "across c", "lowest_plasmon_eV": null, "interband_onset_eV": null, "reflectance_percent": {"450 nm": 76, "550 nm": 78, "633 nm": 79, "650 nm": 79}, "permittivity_at_633_nm": {"ε1": -29, "ε2": 32}, "interband_ε2": {"0.5 eV": 228, "0.75 eV": 130, "1 eV": 68, "1.25 eV": 48, "1.5 eV": 38, "2 eV": 31, "3 eV": 14, "5 eV": 4.9}, "plasmonic_quality_−ε1/ε2_at_633_nm": 0.9, "colour_CIELAB": {"L*": 91, "a*": -1, "b*": 2, "C*": 2}, "sunlight_absorbed_by_an_opaque_piece_percent": 18, "daylight_through_a_10_nm_film_percent": 10, "width_of_hyperbolic_range_eV": 0.0, "absorption_of_a_small_sphere_in_water_um2_per_um3": {"400 to 700 nm": 7.3, "700 to 1350 nm": 1.5}, "mean_interband_ε2_from_800_to_2500_nm": 94}, "ground_state": {"method": "r²SCAN", "program": "dft", "energy_above_hull_meV_per_atom": 29, "magnetic_order": "none"}, "notes_on_the_results": {"notes": ["The free electrons' plasma energy is 8.16 eV (8.6 across c and 7.2 along c). The plasmon is given for light polarised across c, where the crystal conducts best. That polarisation's ε₁ first rises through zero at 7.74 eV, but with an ε₂ of 3.1 that is too damped to count as a plasmon. With such a loss a zero counts only if its width is under a fifth of its energy, and this one's width is 7.07 eV. That polarisation has no plasmon up to 24 eV.", "For light polarised across c, the ε₂ of the transitions between bands is already over 1 at 0.3 eV, the lowest energy that is looked at, so no onset is given.", "At 633 nm, depending on the polarisation, it reflects 77% across c and 81% along c, a contrast of 3 points by the unrounded values.", "The absorption of a small sphere of it in water has no strong, clear peak between 0.5 and 5 eV, but rises to 72 μm² per μm³ by 5 eV. The sphere's plasmon needs ε₁ near −3.5 and a small ε₂.", "From 7.75 eV to 8 eV, the highest that is looked at, ε₁ is negative for one polarisation and positive for another. But to count as hyperbolic it has to be larger in size than ε₂ in both, and no such range is 0.05 eV wide. Within that stretch it comes nearest at 7.81 eV, where ε is 0.05 + 3.2i across c and −0.05 + 3.1i along c."]}, "run_times": {"this_property": ["r²SCAN single point with independent-particle optics (4 atoms, 1,024 k-points, 77 bands, k·p interpolation between the k-points): 76 s on 4 vCPUs (AMD EPYC)."]}}